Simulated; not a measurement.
{"formula": "WMo3S8", "space_group": "P-6m2", "property": "large polarons", "method": {"name": "r²SCAN+rVV10, by Fröhlich's model and Feynman's solution of it, from the band masses, the Born charges and the vibrations at Γ, with the response to a field in r²SCAN", "program": "dft", "known_error": "In our tests on six simple semiconductors and halides, the electrons' coupling lay within 20% of the value that follows from measurements in five (listed by Devreese, arXiv:cond-mat/0004497) and was half of it in CuCl (whose measured phonon we took from memory), and holes, edges of d or f bands and compounds of Pb, Bi or Po weren't tested."}, "notes": ["Spin–orbit coupling is left out. Where an edge is made of the levels of W, other than s levels, it can change that carrier's mass severalfold, and the other values change with the mass.", "Masses are in electron masses, at the polar phonons' energy from each band edge, and α is the Fröhlich coupling. The model leaves out short-range forces, which can trap a carrier whatever its α.", "Here k is in the reciprocal vectors of the cell that is given."], "caution": "Some of these results are doubtful; see the notes after them.", "structure": {"cell": {"a": 3.172, "c": 24.897}, "sites": [["W", "1a", 0, 0, 0], ["Mo", "1b", 0, 0, 0.5], ["Mo", "2h", "1/3", "2/3", 0.2503], ["S", "2g", 0, 0, 0.1878], ["S", "2g", 0, 0, 0.3128], ["S", "2h", "1/3", "2/3", 0.0627], ["S", "2h", "1/3", "2/3", 0.4375]], "relaxed_in": "r²SCAN+rVV10", "starting_structure": "a calculated one from the Alexandria database"}, "values": {"electron_frohlich_coupling": null, "electron_polaron_binding_meV": null, "electron_polaron_mass_m_e": null, "hole_frohlich_coupling": 0.009, "hole_polaron_binding_meV": 0.43, "hole_polaron_mass_m_e": 0.89, "mean_longitudinal_polar_phonon_meV": 49}, "ground_state": {"method": "r²SCAN+rVV10", "program": "dft", "energy_above_hull_meV_per_atom": 0, "magnetic_order": "none"}, "notes_on_the_results": {"notes": ["ε∞ is 11.46 and ε₀ is 11.5, and 1/ε∞ − 1/ε₀, as a mean over directions, is 0.000557. The longitudinal polar modes that screen most lie between 48 and 58 meV.", "Electrons, at a point near k = (0.18, 0.18, 0): the conductivity mass is 0.73, and α uses ⟨√m⟩² = 0.67. Summed over the polar modes, α is 0.01, and with a mean phonon of 49 meV the length √(ħ/2mω) is 10.8 Å. The polaron is bound by 0.37 meV, and its mass is 0.73. None of these numbers for the electrons counts as a value, since in r²SCAN+rVV10 another valley at K, or a flat stretch of the band, lies within 0.05 eV of their edge, and the model leaves that out.", "Holes, at Γ: the conductivity mass is 0.89, and α uses ⟨√m⟩² = 0.84. Summed over the polar modes, α is 0.01, and with a mean phonon of 49 meV the length √(ħ/2mω) is 9.6 Å. The polaron is bound by 0.43 meV, and its mass is 0.89.", "Each band within 0.12 eV of an edge is calculated out to 0.4 Å⁻¹ from it, and interpolated smoothly between the calculated directions. The conductivity mass is from the carriers' mean squared speed in those bands, by Boltzmann's weights. Their kT is set to two fifths of the phonons' energy, so that a parabolic band's current would be carried at that energy.", "For the coupling and the range of masses, a band is taken as a parabola in each direction, which understates α and the polaron's mass where it flattens further out. Where it doesn't reach the phonons' energy, the parabola is fitted where it comes nearest to that, and is rough. In the coupling, a split-off band counts by its Boltzmann factor at 300 K, or is left out if it's over 0.04 eV away and flat in some direction. A polaron's mass is the conductivity mass times the factor that Feynman's whole solution gives for the ellipsoid that best fits its band.", "The lowest vibration at Γ, at 19 cm⁻¹, is too near zero to tell whether the crystal would distort.", "With so narrow a calculated gap, ε∞ and a light band's mass can be far off, and the polarons' values with them.", "The remaining notes are on the crystal's structure and ground state.", "The crystal's relaxation began in space group P3m1 with 12 atoms in the primitive cell, and ended within 0.03 Å of the higher symmetry of space group P-6m2.", "At its size, the gap in r²SCAN+rVV10 is typically 20 to 40% too narrow, by our tests, and can be under half the real one."]}, "run_times": {"this_property": ["r²SCAN+rVV10 finite-difference Γ-point phonons with their ground state (12 atoms, 162 k-points): 67 s on 16 vCPUs (AMD EPYC).", "r²SCAN DFPT permittivity and Born charges with their ground state (12 atoms, 162 k-points, 162-point k-mesh for the density and further k-points of its own for the field's response): 25 s on 16 vCPUs (AMD EPYC).", "r²SCAN+rVV10 single point with band energies (12 atoms, 49 k-points, bands at 99 k-points): 10 s on 16 vCPUs (AMD EPYC).", "r²SCAN+rVV10 single point with band energies, 5 runs (12 atoms, 49 k-points): from 8 s (bands at 6 k-points) to 13 s (bands at 42 k-points) on 4 vCPUs (AMD EPYC), summing to 49 s.", "Together these used 30 vCPU-minutes."]}}